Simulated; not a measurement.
{"material": "amorphous Si₉₃H₇ at 2.280 g/cm³", "family": "covalent amorphous films", "design": {"base": "Si", "second": "H", "second_percent": 7, "third": null, "third_percent": 0, "fourth": null, "fourth_percent": 0, "packing": 99}, "nominal_atomic_percent": {"H": 7.0, "Si": 93.0}, "method": "One cell of this glass, which learned potentials quenched from the melt and DFT then relaxed. One cell's values scatter about the glass's. Springs hindered gas molecules from forming while it was hot, and where there is Si they also hinder any O from bonding to C or H. The density is an input. So fast a quench leaves far more dangling bonds than a real film has, and the composition may really crystallise or unmix. VASP then calculated the cells in r²SCAN+rVV10 at one k-point, without spin. A cell counts as relaxed if no force is over 0.15 eV/Å. A learned potential proposes how the ions follow a strain or a field, and directions in which it slides are pinned. That can leave one cell's modulus a fifth too high. The moduli are Voigt's averages, an upper bound. Neighbours are counted within 0.4 Å of the sum of their covalent radii but not across four-membered rings, and their means are over the atoms other than hydrogen. The mean bond length averages each kind of bond's median, and leaves out bonds to hydrogen. The formation energy is from the elements' crystals and molecules, whose runs had their own cutoff and k-meshes, with no correction. The electrons' responses are plain r²SCAN's. The spectrum is of independent electrons on a finer mesh, with the empty bands raised by HSE06's shift. The index is at 633 nm, from ε∞ in a finite field, with that spectrum's dispersion. A defect's absorption can pull a cell's index below √ε∞.", "check_against_measurements": {"summary": "Against measurements on deposited films, at their measured densities, this method's mean error, and its root-mean-square error in a change, were: Young's modulus 15% high and 31% (9 cases, and 4 with no value); index 31% high and 76% (10 cases, and 7 with no value); dielectric constant κ 4% low and 23% (13 cases, and 1 with no value). Over amorphous materials of all sorts, they were 1% high and 2% for 50 bond lengths, and 1% high and 13% for 53 coordination numbers. The index did no better than predicting no change. No formation energy or thermal conductivity was compared.", "properties": {"Young's modulus": {"bar": "missed, with an error in a change of 31%, against a bar of 22% and 143% for predicting no change", "least_change_taken_as_resolved": "37%"}, "dielectric constant κ": {"bar": "missed, with an error in a change of 23%, against a bar of 15% and 40% for predicting no change", "least_change_taken_as_resolved": "27%"}, "mean bond length": {"bar": "missed, with an error in a change of 2.7% among films, against a bar of 2% and 22% for predicting no change", "least_change_taken_as_resolved": "4%"}, "mean coordination number": {"bar": "missed, with an error in a change of 13% (15% among films), against a bar of 10% and 69% for predicting no change", "least_change_taken_as_resolved": "17%"}}, "failed": {"refractive index": "an error in a change of 76%, against a bar of 3.5% and 18% for predicting no change"}}, "atoms_in_the_cell": {"H": 8, "Si": 98}, "density_g_per_cm3": 2.28, "youngs_modulus_gpa": 107.82, "mean_coordination": 4.0, "mean_bond_length_angstrom": 2.356, "formation_energy_ev_per_atom": 0.257, "pressure_gpa": 0.241, "bulk_modulus_gpa": 73.216, "shear_modulus_gpa": 42.971, "hse06_gap_between_levels_at_gamma_ev": 0.355, "failures": ["It gave no response to a field. Its gap in r²SCAN is under 0.25 eV, which is too narrow for a finite field."], "structure_from_the_learned_potential": {"cubic_cell_side_angstrom": 12.621, "positions_angstrom": {"H": [[3.82, 8.398, 0.729], [8.567, 9.573, 4.512], [10.525, 11.63, 5.571], [4.786, 12.042, 12.273], [4.539, 9.867, 12.27], [9.174, 0.213, 3.55], [5.278, 9.615, 2.778], [7.715, 10.98, 2.792]], "Si": [[9.385, 3.53, 2.124], [9.615, 11.209, 12.142], [1.032, 0.852, 6.967], [9.486, 1.537, 0.855], [4.429, 4.317, 3.742], [0.77, 2.431, 12.19], [0.772, 10.522, 4.956], [8.411, 3.403, 8.288], [2.272, 4.479, 6.754], [10.927, 10.764, 2.699], [10.43, 7.164, 5.09], [7.773, 0.337, 6.248], [11.609, 11.916, 4.585], [8.919, 8.817, 12.012], [1.892, 8.702, 10.765], [1.725, 12.356, 10.184], [4.709, 1.516, 1.899], [9.535, 1.523, 7.271], [8.445, 3.03, 4.192], [3.689, 10.27, 7.435], [12.011, 2.726, 10.33], [1.895, 11.633, 1.051], [7.652, 0.088, 0.384], [5.829, 1.285, 7.099], [3.008, 7.325, 1.359], [2.564, 5.733, 12.298], [4.925, 7.895, 5.606], [11.153, 5.1, 2.283], [9.293, 12.411, 10.165], [4.789, 5.924, 1.995], [4.692, 4.958, 12.488], [7.538, 4.547, 1.222], [4.398, 7.948, 7.878], [1.084, 2.105, 3.219], [0.745, 4.411, 2.949], [7.214, 11.523, 9.342], [1.809, 6.308, 10.197], [3.295, 5.917, 8.364], [0.048, 8.097, 0.031], [1.801, 8.423, 3.048], [7.187, 10.873, 7.015], [3.913, 0.935, 5.752], [3.828, 11.411, 9.489], [1.082, 9.238, 8.585], [1.548, 11.088, 7.055], [8.494, 8.122, 1.68], [6.468, 4.279, 5.057], [12.358, 1.442, 5.004], [0.931, 10.733, 11.685], [5.635, 8.052, 9.883], [8.514, 9.133, 7.706], [7.865, 0.785, 3.992], [5.438, 0.566, 9.44], [5.784, 3.025, 0.514], [9.801, 6.62, 11.485], [12.62, 0.833, 9.013], [10.451, 7.249, 2.764], [5.932, 5.863, 10.731], [7.628, 9.259, 9.976], [6.76, 6.583, 4.875], [3.881, 2.428, 9.443], [7.971, 5.202, 11.643], [4.86, 10.873, 3.485], [6.312, 3.558, 7.291], [6.56, 1.562, 11.424], [10.962, 12.415, 1.097], [0.263, 5.37, 7.329], [10.709, 12.33, 8.356], [2.822, 2.291, 7.317], [10.692, 6.575, 9.373], [10.978, 5.034, 6.077], [6.293, 12.58, 2.455], [9.385, 5.493, 7.734], [11.902, 8.855, 5.855], [2.443, 5.235, 4.561], [0.908, 4.494, 0.582], [2.437, 10.653, 3.145], [8.465, 7.194, 6.382], [2.687, 1.582, 11.257], [11.511, 8.814, 9.291], [9.928, 1.912, 11.168], [10.457, 2.799, 5.508], [11.427, 9.657, 11.456], [0.983, 7.613, 6.884], [3.707, 0.258, 0.25], [8.109, 3.135, 10.565], [12.208, 8.756, 2.26], [8.757, 9.946, 3.076], [10.658, 10.05, 7.545], [0.445, 0.832, 1.253], [5.012, 4.482, 9.051], [2.565, 7.498, 5.072], [5.287, 10.236, 5.729], [12.463, 5.074, 9.606], [11.689, 5.923, 0.133], [3.456, 2.141, 3.728], [4.113, 9.504, 10.898], [6.987, 6.514, 2.489]]}}, "structure_relaxed_by_dft": {"cubic_cell_side_angstrom": 12.621, "positions_angstrom": {"H": [[3.625, 8.521, 0.659], [8.643, 9.477, 4.612], [10.478, 11.674, 5.657], [4.834, 12.052, 12.226], [4.661, 9.848, 12.206], [9.168, 0.239, 3.519], [5.263, 9.579, 2.699], [7.633, 10.93, 3.016]], "Si": [[9.323, 3.533, 2.148], [9.484, 11.264, 12.208], [0.956, 0.869, 7.0], [9.49, 1.55, 0.866], [4.427, 4.337, 3.681], [0.794, 2.398, 12.195], [0.73, 10.587, 4.96], [8.414, 3.399, 8.289], [2.306, 4.46, 6.721], [10.856, 10.784, 2.748], [10.37, 7.179, 5.2], [7.816, 0.331, 6.254], [11.526, 11.946, 4.625], [9.115, 8.813, 12.057], [2.119, 8.782, 10.498], [1.737, 12.297, 10.204], [4.685, 1.538, 1.868], [9.556, 1.528, 7.283], [8.368, 3.028, 4.203], [3.761, 10.313, 7.386], [12.025, 2.739, 10.341], [1.93, 11.589, 1.024], [7.625, 0.122, 0.413], [5.87, 1.336, 7.029], [2.89, 7.401, 1.313], [2.525, 5.744, 12.272], [4.939, 7.905, 5.563], [11.087, 5.071, 2.376], [9.271, 12.431, 10.213], [4.729, 6.023, 1.959], [4.683, 5.031, 12.458], [7.493, 4.571, 1.2], [4.42, 7.957, 7.831], [1.095, 2.067, 3.23], [0.732, 4.39, 2.943], [7.239, 11.49, 9.309], [1.824, 6.373, 10.171], [3.308, 5.915, 8.343], [12.573, 7.936, 0.328], [1.748, 8.443, 3.082], [7.187, 10.862, 6.969], [3.964, 0.884, 5.725], [3.913, 11.455, 9.443], [1.104, 9.241, 8.476], [1.586, 11.117, 7.03], [8.516, 8.146, 1.71], [6.443, 4.325, 5.038], [12.305, 1.467, 5.0], [1.073, 10.564, 11.682], [5.761, 8.055, 9.781], [8.545, 9.162, 7.73], [7.85, 0.777, 3.993], [5.468, 0.66, 9.368], [5.732, 3.054, 0.461], [9.8, 6.57, 11.491], [12.608, 0.797, 9.068], [10.377, 7.204, 2.894], [5.931, 5.88, 10.683], [7.745, 9.249, 10.004], [6.778, 6.622, 4.84], [3.828, 2.431, 9.394], [7.941, 5.206, 11.623], [4.84, 10.843, 3.408], [6.316, 3.599, 7.269], [6.558, 1.571, 11.39], [10.948, 12.402, 1.1], [0.281, 5.322, 7.319], [10.683, 12.322, 8.398], [2.797, 2.248, 7.245], [10.696, 6.565, 9.38], [10.96, 5.044, 6.108], [6.262, 12.599, 2.45], [9.371, 5.49, 7.777], [11.911, 8.856, 5.872], [2.461, 5.247, 4.535], [0.899, 4.47, 0.566], [2.404, 10.679, 3.162], [8.401, 7.186, 6.469], [2.696, 1.547, 11.239], [11.575, 8.776, 9.298], [9.938, 1.94, 11.181], [10.412, 2.832, 5.502], [11.601, 9.439, 11.536], [0.989, 7.568, 6.853], [3.738, 0.236, 0.226], [8.107, 3.143, 10.561], [12.106, 8.751, 2.446], [8.719, 9.922, 3.182], [10.694, 10.057, 7.588], [0.465, 0.785, 1.251], [5.002, 4.47, 9.039], [2.583, 7.514, 5.061], [5.31, 10.243, 5.646], [12.484, 5.087, 9.601], [11.603, 5.809, 0.226], [3.48, 2.134, 3.732], [4.298, 9.536, 10.795], [6.947, 6.555, 2.447]]}}, "run_times": ["melt and quenches on learned NEPs in LAMMPS, and an anneal on PET-MAD-S 1.6, 6 runs (102 to 108 atoms): 4,293 to 7,049 s each on 4 vCPUs (AMD EPYC).", "r²SCAN+rVV10 relaxation in VASP, 6 runs (102 to 108 atoms): 236 to 539 s each on 16 vCPUs (AMD EPYC, Intel Xeon).", "r²SCAN response to a field in VASP, 2 runs (102 to 107 atoms): 678 to 1,486 s each on 16 vCPUs (AMD EPYC, Intel Xeon).", "r²SCAN+rVV10 force constants in VASP, 2 runs (102 to 107 atoms): 411 to 452 s each on 16 vCPUs (AMD EPYC).", "r²SCAN+rVV10 elastic constants in VASP, 6 runs (102 to 108 atoms): 392 to 953 s each on 16 vCPUs (AMD EPYC, Intel Xeon).", "HSE06 levels in VASP, 4 runs (102 to 107 atoms): 60 to 134 s each on 16 vCPUs (AMD EPYC, Intel Xeon).", "r²SCAN optical spectrum in VASP, 4 runs (102 to 107 atoms): 237 to 341 s each on 16 vCPUs (AMD EPYC, Intel Xeon).", "r²SCAN response to a field in VASP, with no result, 2 runs: 27 to 77 s each on 16 vCPUs (AMD EPYC, Intel Xeon)."]}